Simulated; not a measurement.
{"formula": "V12IrGa3", "space_group": "Pmmm", "property": "electric field gradients and quadrupole couplings", "method": {"name": "r²SCAN", "program": "dft", "known_error": "These runs use the DFT code's usual PAW data, as the ground state did."}, "notes": ["The gradients are for atoms at rest. Vzz is the tensor's principal value of largest size. A coupling is the size of eQVzz/h, for the isotope's tabulated quadrupole moment Q (Stone, IAEA, INDC(NDS)-0833, 2021). A site's number counts its element's sites in the structure's order.", "Spin–orbit coupling is left out, which can move the gradients at and beside Ir. In our tests it moved some heavy elements' by next to nothing, and Bi's in Bi₂Se₃ by over half.", "The gradients are those of the magnetic state, whose order, uneven filling of the orbitals or slight distortion can give a site a gradient or an asymmetry that the structure's symmetry forbids. Where it makes a site's atoms differ, the largest is given. An NQR line leaves out the hyperfine field of that order, which would split it."], "caution": "Some of these results are doubtful; see the notes after them.", "values": {"sites": {"V1": {"Vzz_1e21_V_per_m2": -2.73, "asymmetry": 0.48, "isotope": "51V", "quadrupole_coupling_size_MHz": 3.43, "highest_NQR_line_MHz": 0.718}, "V2": {"Vzz_1e21_V_per_m2": 3.73, "asymmetry": 0.0, "isotope": "51V", "quadrupole_coupling_size_MHz": 4.69, "highest_NQR_line_MHz": 1.0}, "V3": {"Vzz_1e21_V_per_m2": -3.58, "asymmetry": 0.65, "isotope": "51V", "quadrupole_coupling_size_MHz": 4.5, "highest_NQR_line_MHz": 0.921}, "V4": {"Vzz_1e21_V_per_m2": -0.83, "asymmetry": 0.25, "isotope": "51V", "quadrupole_coupling_size_MHz": 1.04, "highest_NQR_line_MHz": 0.222}, "V5": {"Vzz_1e21_V_per_m2": -2.03, "asymmetry": 0.9, "isotope": "51V", "quadrupole_coupling_size_MHz": 2.55, "highest_NQR_line_MHz": 0.499}, "Ir": {"Vzz_1e21_V_per_m2": 2.41, "asymmetry": 0.19, "Vzz_axis": "at 27° to its shortest bond (to V)", "isotope": "191Ir", "quadrupole_coupling_size_MHz": 47.5, "highest_NQR_line_MHz": 23.9}, "Ga1": {"Vzz_1e21_V_per_m2": 0.5, "asymmetry": 0.06, "isotope": "69Ga", "quadrupole_coupling_size_MHz": 2.07, "highest_NQR_line_MHz": 1.03}, "Ga2": {"Vzz_1e21_V_per_m2": 0.46, "asymmetry": 0.58, "isotope": "69Ga", "quadrupole_coupling_size_MHz": 1.91, "highest_NQR_line_MHz": 1.01}}}, "structure": {"cell": {"a": 4.745, "b": 4.768, "c": 9.531}, "sites": [["V", "2i", 0.2526, 0, 0], ["V", "2j", 0.251, 0, 0.5], ["V", "2r", 0, 0.5, 0.1196], ["V", "2r", 0, 0.5, 0.3696], ["V", "4v", 0.5, 0.2548, 0.2483], ["Ir", "1f", 0.5, 0.5, 0], ["Ga", "1h", 0.5, 0.5, 0.5], ["Ga", "2q", 0, 0, 0.2502]], "relaxed_in": "r²SCAN", "starting_structure": "a calculated one from the Alexandria database"}, "ground_state": {"method": "r²SCAN", "program": "dft", "energy_above_hull_meV_per_atom": 25, "magnetic_order": "antiferromagnetic", "kind_of_order_is_decided_in_this_method": false}, "notes_on_the_results": {"notes": ["By Löwdin's projections in the DFT code, Ir's d orbitals hold 7.86 electrons, and dxy + dx²−y² − (dxz + dyz)/2 − dz² is 0.00, with z along the axis of Vzz. These counts move charge from anions to cations, so they compare only between sites with like neighbours, and to about 0.03 electron. A positive imbalance makes Vzz more positive, but uneven p orbitals, which aren't counted, often outweigh it.", "The gradient at Ir is less sure than the known error says.", "At V1, V2, V3, V4, V5, Ga1 and Ga2, a coarser mesh of k-points may change the gradient by up to a quarter, or by 0.04 × 10²¹ V/m² where it is small.", "Where the asymmetry is near 1, Vzz's sign and axis say little.", "The remaining notes are on the crystal's structure and ground state.", "The magnetic order is undecided, since the lowest states are too close to rank with confidence. DFT often gives a metal weak moments that the real one lacks, so this one's may not be real.", "In its magnetic order, a distortion strains the crystal by up to 0.5% and shifts atoms by up to 0.05 Å, which is averaged out in the structure that is given."]}, "run_times": {"this_property": ["r²SCAN single point with electric field gradients (16 atoms, 900 k-points, spin-polarised): 11 min on 16 vCPUs (Intel Xeon).", "r²SCAN single point with electric field gradients on a coarser k-mesh as a check (16 atoms, 448 k-points, spin-polarised): 7.3 min on 16 vCPUs (Intel Xeon).", "r²SCAN single point (16 atoms, 448 k-points, spin-polarised): 4.1 min on 16 vCPUs (AMD EPYC).", "Together these used 5.9 vCPU-hours."]}}